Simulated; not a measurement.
{"formula": "WTe3O12", "space_group": "P-1", "property": "band gap", "method": {"name": "HSE06, without phonons or spin–orbit coupling, but for the values that name the coupling", "program": "dft", "known_error": "In our tests on 25 oxides of early transition metals to which it gave 2 to 4 eV, HSE06 missed the measured gap, mostly an edge of absorption, by 0.4 eV on average, and was usually too wide."}, "notes": ["Whether the gap is direct is left open, since the calculated cell is nearly 2 copies of a smaller one, whose bands it folds together.", "The change that spin–orbit coupling makes to the gap is from HSE06 made self-consistent with it."], "structure": {"cell": {"a": 4.995, "b": 5.232, "c": 7.232, "alpha": 86.32, "beta": 89.95, "gamma": 89.98}, "sites": [["W", "1a", 0, 0, 0], ["Te", "1b", 0, 0, 0.5], ["Te", "1e", 0.5, 0.5, 0], ["Te", "1h", 0.5, 0.5, 0.5], ["O", "2i", 0.1151, 1.0016, 0.7497], ["O", "2i", 0.1857, 0.3141, 0.4337], ["O", "2i", 0.1926, 0.6922, 0.0577], ["O", "2i", 0.3081, 0.1913, 0.0557], ["O", "2i", 0.3147, 0.8138, 0.434], ["O", "2i", 0.3696, 0.5009, 0.7496]], "relaxed_in": "r²SCAN", "starting_structure": "a calculated one from the Materials Project"}, "values": {"band_gap_eV": 3.51, "gap_type": null, "least_direct_gap_eV": null, "band_gap_with_spin_orbit_eV": 3.52}, "ground_state": {"method": "r²SCAN", "program": "dft", "energy_above_hull_meV_per_atom": 12, "band_gap_eV": 2.5, "band_gap_with_spin_orbit_eV": 2.51, "magnetic_order": "none"}, "run_times": {"this_property": ["HSE06 single point with band energies, 2 runs (16 atoms): 14 s (24 k-points, bands at 1 k-point) and 28 s (60 k-points, bands at 8 k-points) on 16 vCPUs.", "HSE06+SOC single point with band energies (16 atoms, 24 k-points, bands at 1 k-point): 89 s on 16 vCPUs (AMD EPYC).", "Together these used 35 vCPU-minutes."]}}